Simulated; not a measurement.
{"formula": "Zn4Si2O7(OH)2·H2O", "space_group": "Imm2", "property": "Seebeck coefficient against doping and temperature", "of": {"carriers": "electrons"}, "method": {"name": "Boltzmann equation at a constant relaxation time, on HSE06's bands with spin–orbit coupling, as our own script fitted them to its levels and r²SCAN's", "program": "The DFT code and BoltzTraP2 26.3.1", "known_error": "In our only tests with gaps over 1 eV in r²SCAN, on three oxides and TiCoSb, whose gaps reach 2.2 eV, it fell short of all 14 measured coefficients, typically by a third."}, "notes": ["BoltzTraP2 interpolated the bands from 185 k-points that symmetry leaves distinct, and misses further points near the edges by about 1 meV.", "Each mass is that of one parabolic band with as many electrons and the same conductivity or Seebeck coefficient.", "The values without an axis are for grains of all orientations side by side.", "While one sign of carrier conducts, the coefficient depends on how the relaxation time changes with energy, and not on its length. The second set of values has scattering in proportion to the density of states, which in doped crystals missed measurements by more, nearly always falling short, and sometimes had the wrong sign.", "The highest power factor is sought among the dopings of 10¹⁷ to 10²¹ per cm³ that give the coefficient the carriers' own sign, and leave the Fermi level within 0.5 eV of the gap.", "Doping only moves the Fermi level in the static crystal's bands, which is crude at 10²¹ per cm³. Phonon drag and polarons are left out, and whether the crystal can be so doped or so heated isn't calculated.", "The remaining notes are on the crystal's structure and ground state.", "The gap in r²SCAN is typically 20 to 30% too narrow, by our tests."], "caution": "Some of these results are doubtful; see the notes after them.", "structure": {"cell": {"a": 8.423, "b": 10.719, "c": 5.089}, "sites": [["Zn", "8e", 0.2029, 0.1623, 0], ["H", "4c", 0.3778, 0, 0.1736], ["H", "4c", 0.411, 0, 0.6481], ["Si", "4d", 0, 0.1465, 0.507], ["O", "2a", 0, 0, 0.5937], ["O", "2b", 0, 0.5, 0.0269], ["O", "4c", 0.3042, 0, 0.0276], ["O", "4d", 0, 0.165, 0.191], ["O", "8e", 0.1599, 0.2061, 0.6343]], "relaxed_in": "r²SCAN", "starting_structure": "a measured one from the Crystallography Open Database"}, "values": {"net_doping_per_cm3": [1e+18, 1e+19, 1e+20, 1e+21], "seebeck_coefficient_microvolt_per_K": {"300 K": [-386, -197, -60, null], "600 K": [-476, -281, -112, null], "900 K": [-529, -333, -152, null]}, "seebeck_coefficient_with_scattering_by_density_of_states_microvolt_per_K": {"300 K": [-337, -155, -39, null], "600 K": [-428, -235, -78, null], "900 K": [-480, -285, -111, null]}, "seebeck_coefficient_by_axis_microvolt_per_K": {"a": {"300 K": [-386, -197, -60, null], "600 K": [-476, -281, -112, null], "900 K": [-530, -333, -152, null]}, "b": {"300 K": [-386, -196, -60, null], "600 K": [-476, -281, -111, null], "900 K": [-529, -333, -151, null]}, "c": {"300 K": [-386, -197, -61, null], "600 K": [-476, -281, -112, null], "900 K": [-529, -333, -151, null]}}, "conductivity_over_relaxation_time_1e18_per_ohm_m_s": {"300 K": [0.064, 0.64, 6.1, null], "600 K": [0.063, 0.63, 6.1, null], "900 K": [0.061, 0.61, 6.0, null]}, "conductivity_over_relaxation_time_by_axis_1e18_per_ohm_m_s": {"a": {"300 K": [0.064, 0.63, 6.1, null], "600 K": [0.062, 0.62, 6.0, null], "900 K": [0.061, 0.61, 5.9, null]}, "b": {"300 K": [0.063, 0.63, 6.0, null], "600 K": [0.062, 0.61, 5.9, null], "900 K": [0.06, 0.6, 5.9, null]}, "c": {"300 K": [0.066, 0.66, 6.3, null], "600 K": [0.065, 0.64, 6.3, null], "900 K": [0.063, 0.63, 6.1, null]}}, "fermi_level_above_the_conduction_band_bottom_eV": {"300 K": [-0.05, 0.02, 0.17, null], "600 K": [-0.16, -0.03, 0.16, null], "900 K": [-0.28, -0.1, 0.14, null]}, "conductivity_mass_in_electron_masses": {"300 K": [0.44, 0.44, 0.46, null], "600 K": [0.45, 0.45, 0.46, null], "900 K": [0.46, 0.46, 0.47, null]}, "seebeck_mass_in_electron_masses": {"300 K": [0.43, 0.43, 0.44, null], "600 K": [0.44, 0.44, 0.44, null], "900 K": [0.44, 0.44, 0.45, null]}, "highest_power_factor_over_relaxation_time_1e10_W_per_m_K2_s": {"300 K": 2.7, "600 K": 7.7, "900 K": 14}, "doping_at_that_power_factor_per_cm3": {"300 K": 3e+19, "600 K": 7e+19, "900 K": 1e+20}, "seebeck_coefficient_at_that_power_factor_microvolt_per_K": {"300 K": -129, "600 K": -130, "900 K": -134}, "gap_of_these_bands_eV": 5.23}, "ground_state": {"method": "r²SCAN", "program": "dft", "energy_above_hull_meV_per_atom": 14, "magnetic_order": "none"}, "notes_on_the_results": {"notes": ["The bands are r²SCAN's, corrected by a fit to HSE06's own levels at 40 k-points. Near the edges the fit misses a point that is left out of it by about 5 meV, on average.", "The bands have a gap of 5.23 eV, against a gap of 3.84 eV in r²SCAN with spin–orbit coupling.", "Within 0.3 eV of their bottom, the conduction bands have minima at Γ (one valley).", "A null Seebeck coefficient at one doping is where the Fermi level would lie over 0.5 eV beyond the gap, which wasn't calculated."]}, "run_times": {"this_property": ["r²SCAN+SOC single point with band energies, 5 runs (20 atoms, 45 k-points): from 17 s (bands at 10 k-points) to 74 s (bands at 112 k-points) on 16 vCPUs (Intel Xeon), summing to 3.3 min.", "Gaussian-process model of a hybrid's correction to the bands, 3 runs: 1 to 2 s each on 4 vCPUs (AMD EPYC), summing to 5 s.", "HSE06+SOC single point with band energies, 2 runs (20 atoms, 24 k-points, light settings): 2.4 min (bands at 12 k-points) and 5.5 min (bands at 18 k-points) on 16 vCPUs.", "BoltzTraP2, band interpolation and Boltzmann transport (20 atoms, 26 bands, 185 irreducible k-points): 8 s on 4 vCPUs (AMD EPYC).", "BoltzTraP2, band interpolation and search for valleys (20 atoms, 26 bands, 185 irreducible k-points): 4 s on 4 vCPUs (AMD EPYC).", "Together these used 3.0 vCPU-hours."]}}